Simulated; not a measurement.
{"formula": "Co4Si", "space_group": "I4/m", "property": "relaxed structure and formation energy", "method": {"name": "r²SCAN", "program": "dft", "known_error": "On magnetic metals in our tests, it missed measured formation enthalpies by 0.08 eV per atom and volumes by 2% on average. Its competing phases and elements may have used one too. Put on one zero, their energies agreed within 0.13 meV per atom in nine of ten, but about one magnetic run in fifty ended in another state."}, "notes": ["A learned potential took the relaxation's first steps, and DFT finished it. No distortion of lower symmetry was looked for, except any that an order of spins or orbitals brings, so the crystal may be unstable against one.", "The hull is built from a list of measured and predicted phases of these elements, in the same method. Most of those were relaxed by a learned potential and then loosely by DFT, which in a few left the potential's cell as it was.", "In our tests the cohesive energies of 22 transition metals missed by 0.4 eV per atom on average, and a compound carries its elements' errors in proportion.", "The states at the Fermi level are averaged over about 0.1 eV.", "The formation energy is relative to ferromagnetic fcc Co (lower in r²SCAN than its usual form) and diamond Si.", "r²SCAN puts the magnetic metals Cr, Fe and Co too low in energy beside many of their compounds, so one that has been made can seem unstable, most of all where that element is among its competing phases. In our tests, the formation energies of CoSb, Co₂P, Zr₂Co, HfCo₂, FeGe, FeSi and Cr₃Si lay about 0.1 to 0.2 eV per atom above measured ones, but those of Pt's alloys with Cr or Fe (CrPt₃, FePt, FePt₃ and Fe₃Pt) lay about as far below.", "r²SCAN can give a metal moments that are too large, or that the real one lacks, and can choose the wrong order."], "structure": {"cell": {"a": 5.488, "c": 3.594}, "sites": [["Co", "8h", 0.1972, 0.3969, 0], ["Si", "2a", 0, 0, 0]], "relaxed_in": "r²SCAN", "before_relaxation": {"source": "a calculated one from the Alexandria database", "space_group": "I4/m", "cell": {"a": 5.509, "c": 3.539}, "sites": [["Co", "8h", 0.1979, 0.3985, 0], ["Si", "2a", 0, 0, 0]]}}, "values": {"formation_energy_eV_per_atom": -0.108, "energy_above_hull_meV_per_atom": 84, "cohesive_energy_eV_per_atom": 4.82, "band_gap_eV": 0.0, "states_at_fermi_level_per_eV_per_atom": 0.68, "unenhanced_sommerfeld_coefficient_mJ_per_K2_per_mol_of_atoms": 1.6, "density_g_per_cm3": 8.1, "volume_Å3_per_atom": 10.82, "magnetic_order": "ferromagnetic", "kind_of_order_is_decided_in_this_method": true, "net_moment_μB_per_formula_unit": 6.38, "dimensions_of_bonding": 3, "is_polar": false, "nearest_neighbours_Å": {"Co–Si": 2.43}, "neighbours": {"Co": "3 Si (1 at 2.43 and 2 at 2.51 Å) and 9 Co (1 at 2.44, 4 at 2.48 and 4 at 2.49 Å) [cuboctahedron]", "Si": "12 Co (4 at 2.43 and 8 at 2.51 Å) [cuboctahedron]"}, "shortest_distances_of_other_pairs_Å": {"Si–Si": 3.59}, "lowest_mixture_of_other_formulas": [{"formula": "Co3Si", "space_group": "Fm-3m", "share_of_atoms": 0.8, "formation_energy_eV_per_atom": -0.24, "structure_is_by_analogy": true}, {"formula": "Co", "share_of_atoms": 0.2}], "energy_above_that_mixture_meV_per_atom": 84}, "notes_on_the_results": {"notes": ["Another structure of this formula, one from Alexandria in space group P-1, lies 11 meV per atom below the crystal. That structure has a formation energy of −0.119 eV per atom and 10.6 Å³ per atom, and is listed with 20 atoms in its primitive cell. On its own mesh of k-points, that structure's gap is zero in r²SCAN."]}, "run_times": {"relaxation_and_ground_state": ["The learned potential PET-OMat, first guess at the structure, which DFT may not use (5 atoms): 9 s on 4 vCPUs (Intel Xeon).", "r²SCAN single point, 8 runs: from 6 s (5 atoms, 864 k-points, light settings) to 24 s (5 atoms, 864 k-points, spin-polarised, light settings) on 4 vCPUs (AMD EPYC), summing to 1.8 min.", "r²SCAN single point, 6 runs (spin-polarised): from 8 s (10 atoms, 432 k-points, light settings) to 21 s (10 atoms, 960 k-points) on 16 vCPUs (AMD EPYC), summing to 76 s.", "r²SCAN relaxation, 4 runs (spin-polarised): from 13 s (10 atoms, 350 k-points, 6 steps) to 19 s (10 atoms, 384 k-points, 7 steps) on 16 vCPUs (AMD EPYC), summing to 63 s.", "r²SCAN single point with band energies (5 atoms, 2,048 k-points, bands at 537 k-points, spin-polarised): 17 s on 16 vCPUs (AMD EPYC).", "Together these used 50 vCPU-minutes."]}}